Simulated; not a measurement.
{"material": "amorphous Al₀.₅Ti₀.₅O₁.₅N₀.₁₇ on 3C-SiC", "family": "amorphous insulators on silicon, germanium and other cubic channels", "design": {"channel": "3C-SiC", "host": "Ti", "guest": "Al", "share": 0.5, "nitrogen": 0.1}, "what": "one cell of amorphous Al₀.₅Ti₀.₅O₁.₅N₀.₁₇", "formula": "Al21Ti21N7O63", "method": "Quenched from the melt with the learned potential PET-MAD, which also gave the vibrations, and relaxed with its cell in r²SCAN (our DFT code). The gap with vibrations is from one snapshot, so its difference from the gap at rest is noisy. A gap is at Γ. It passes over one filled level for every 20 anions, and up to as many empty ones that are spread over fewer than ten atoms. The optical permittivity is from r²SCAN in VASP.", "check_against_measurements": {"summary": "This method failed its check, against internal photoemission from one group on 12 channels and photoemission from seven groups on silicon. Between channels, a change in the insulator's conduction edge over the channel's valence edge was 0.68 eV off (root mean square), where 0.5 was allowed and predicting no change gives 0.70. A change of insulator was 0.69 eV off for electrons, against 0.64, and 0.87 for holes, against 0.92. Without silica, both were about twice as far off as predicting no change. Against internal photoemission, the conduction edges of insulators other than silica lay 0.5 eV too low on silicon, on average, and 0.5 eV too high on germanium. Barriers for holes were 0.7 eV too high on average, and Al₂O₃'s and HfO₂'s on silicon 0.9 to 2.3 eV too high. Nine of the alloy channels weren't compared, SiGe among them. The channel's gap, which the barrier for electrons subtracts, is unchecked, as are the density, the permittivity and the bonds.", "properties": {}}, "caveats": ["By our own rule, a cell is partly crystallised if its cations' strongest Bragg peak is over half a perfect crystal's. Glassy ones have 0.15 to 0.4 of it, and some lie between.", "The hybrid's gaps of these glasses can miss those of real films by about 2 eV either way. Silica's is 9.9 eV against a measured 8.9 (Afanas'ev and Stesmans, 2000)."], "quench_ps": 14.4, "partly_crystallised": false, "density_g_cm3": 3.284, "optical_permittivity_zz": 4.012, "gap_ev": {"r2scan": 3.309, "hse06": 4.448, "dielectric_dependent_pbe0": 5.21, "dielectric_dependent_pbe0_with_vibrations": 5.158}, "cations": {"Al": {"anions_around": 4.524, "median_bond_angstrom": 1.807}, "Ti": {"anions_around": 5.286, "median_bond_angstrom": 1.958}}, "largest_force_left_ev_angstrom": 0.037, "structure_from_learned_potential": {"lattice_angstrom": [[11.051, 0.0, 0.0], [0.0, 11.051, 0.0], [0.0, 0.0, 11.051]], "sites_fractional": [["Al", 0.0446, 0.125, 0.5038], ["O", 0.8908, 0.6209, 0.3409], ["Ti", 0.0313, 0.5837, 0.0306], ["O", 0.1271, 0.3881, 0.3145], ["Ti", 0.6671, 0.1646, 0.0522], ["Al", 0.0557, 0.0111, 0.2441], ["Al", 0.4243, 0.3245, 0.4216], ["O", 0.695, 0.0049, 0.8128], ["O", 0.7978, 0.7723, 0.8997], ["N", 0.7074, 0.5379, 0.1471], ["O", 0.0013, 0.0127, 0.9496], ["Ti", 0.6626, 0.1454, 0.5324], ["Ti", 0.3529, 0.2308, 0.9457], ["O", 0.5777, 0.4465, 0.6911], ["O", 0.0457, 0.7401, 0.9365], ["O", 0.1813, 0.1936, 0.879], ["O", 0.881, 0.7876, 0.5053], ["Ti", 0.4189, 0.1096, 0.22], ["O", 0.3135, 0.7961, 0.0787], ["Al", 0.5141, 0.8212, 0.6257], ["O", 0.91, 0.6683, 0.1236], ["O", 0.0776, 0.1744, 0.1495], ["Al", 0.4402, 0.85, 0.3238], ["Al", 0.9262, 0.7077, 0.8231], ["O", 0.6924, 0.9915, 0.0444], ["O", 0.2858, 0.0247, 0.5727], ["O", 0.3696, 0.3802, 0.8509], ["O", 0.8333, 0.3707, 0.3272], ["O", 0.3006, 0.6362, 0.4838], ["O", 0.1369, 0.8434, 0.5391], ["Ti", 0.128, 0.0894, 0.0096], ["Ti", 0.5411, 0.08, 0.7942], ["O", 0.1779, 0.6193, 0.7226], ["O", 0.3583, 0.7992, 0.669], ["O", 0.9024, 0.5598, 0.917], ["Al", 0.983, 0.8708, 0.59], ["Al", 0.0681, 0.8867, 0.8791], ["O", 0.9412, 0.0093, 0.5313], ["Ti", 0.242, 0.0735, 0.7368], ["O", 0.8012, 0.5065, 0.5266], ["N", 0.7637, 0.8574, 0.2846], ["O", 0.1512, 0.9533, 0.1251], ["Ti", 0.2385, 0.7242, 0.6094], ["Al", 0.6629, 0.4345, 0.5564], ["O", 0.5236, 0.1845, 0.9421], ["O", 0.9729, 0.3626, 0.637], ["Al", 0.856, 0.2055, 0.296], ["Al", 0.6572, 0.8893, 0.1637], ["Ti", 0.8077, 0.9685, 0.4056], ["Ti", 0.6609, 0.875, 0.8954], ["O", 0.0625, 0.5593, 0.4968], ["Al", 0.8959, 0.7607, 0.2595], ["N", 0.2221, 0.953, 0.8648], ["O", 0.9116, 0.0527, 0.2845], ["Ti", 0.3445, 0.932, 0.9886], ["Ti", 0.1906, 0.7849, 0.1927], ["Al", 0.8805, 0.3567, 0.4967], ["O", 0.2543, 0.3531, 0.0834], ["Al", 0.1172, 0.3301, 0.1655], ["O", 0.7424, 0.2944, 0.5514], ["O", 0.4888, 0.8703, 0.4737], ["O", 0.5083, 0.1676, 0.4744], ["O", 0.3996, 0.5986, 0.8049], ["O", 0.3482, 0.4657, 0.3633], ["N", 0.3306, 0.0953, 0.0624], ["O", 0.3668, 0.011, 0.3601], ["O", 0.104, 0.1553, 0.6556], ["O", 0.2754, 0.8202, 0.3307], ["N", 0.177, 0.6076, 0.2011], ["O", 0.9315, 0.6222, 0.684], ["O", 0.1494, 0.4098, 0.7623], ["O", 0.129, 0.0534, 0.3834], ["O", 0.5091, 0.9311, 0.2062], ["O", 0.5986, 0.7738, 0.7574], ["Ti", 0.8517, 0.5016, 0.2247], ["O", 0.9866, 0.8466, 0.7459], ["O", 0.7215, 0.3, 0.9544], ["Ti", 0.1891, 0.5277, 0.3575], ["Ti", 0.4545, 0.3173, 0.7134], ["O", 0.504, 0.9865, 0.6589], ["O", 0.5341, 0.6507, 0.5733], ["O", 0.5517, 0.4371, 0.44], ["Ti", 0.4599, 0.588, 0.4353], ["O", 0.4907, 0.9335, 0.9091], ["O", 0.6454, 0.5733, 0.8964], ["O", 0.6315, 0.7526, 0.073], ["O", 0.5007, 0.6875, 0.3022], ["O", 0.1931, 0.5496, 0.9669], ["O", 0.374, 0.3367, 0.5782], ["O", 0.8217, 0.2133, 0.1317], ["Al", 0.2878, 0.5137, 0.0952], ["Al", 0.8975, 0.6314, 0.5035], ["O", 0.9605, 0.2642, 0.8823], ["O", 0.5906, 0.2073, 0.6967], ["Ti", 0.8719, 0.318, 0.0026], ["N", 0.9798, 0.429, 0.1088], ["Al", 0.5572, 0.6241, 0.1557], ["O", 0.3701, 0.2398, 0.2972], ["Al", 0.2289, 0.9454, 0.4383], ["Al", 0.0624, 0.2747, 0.7611], ["Ti", 0.7541, 0.626, 0.0031], ["Al", 0.4373, 0.0259, 0.5125], ["N", 0.3764, 0.1602, 0.7768], ["O", 0.0355, 0.8388, 0.2686], ["O", 0.7353, 0.1326, 0.3783], ["O", 0.4362, 0.5493, 0.0996], ["Al", 0.2628, 0.5115, 0.8263], ["O", 0.9631, 0.2362, 0.431], ["O", 0.5697, 0.1746, 0.178], ["Ti", 0.5493, 0.6038, 0.7631], ["Ti", 0.052, 0.5108, 0.6575], ["O", 0.7032, 0.9883, 0.5394]]}, "structure_after_r2scan": {"lattice_angstrom": [[11.181, 0.194, 0.027], [0.194, 11.168, -0.152], [0.027, -0.152, 10.849]], "sites_fractional": [["Al", 0.0406, 0.1225, 0.5066], ["O", 0.8917, 0.6168, 0.3413], ["Ti", 0.0273, 0.5858, 0.0222], ["O", 0.1248, 0.3937, 0.3123], ["Ti", 0.6649, 0.1594, 0.057], ["Al", 0.0524, 0.9849, 0.257], ["Al", 0.4249, 0.3225, 0.4237], ["O", 0.6924, 0.0009, 0.8107], ["O", 0.7959, 0.7737, 0.8989], ["N", 0.7104, 0.5384, 0.1418], ["O", 0.0041, 0.0179, 0.9515], ["Ti", 0.6632, 0.1536, 0.5319], ["Ti", 0.3462, 0.2329, 0.9516], ["O", 0.5743, 0.4446, 0.6917], ["O", 0.046, 0.7475, 0.9396], ["O", 0.1819, 0.1963, 0.8838], ["O", 0.8881, 0.7906, 0.4983], ["Ti", 0.4178, 0.1063, 0.2231], ["O", 0.3129, 0.7964, 0.0737], ["Al", 0.5093, 0.8194, 0.6276], ["O", 0.9063, 0.667, 0.1218], ["O", 0.0616, 0.1996, 0.1294], ["Al", 0.4416, 0.8464, 0.3222], ["Al", 0.9285, 0.7181, 0.8222], ["O", 0.6891, 0.9865, 0.0459], ["O", 0.2906, 0.0233, 0.5778], ["O", 0.3673, 0.3815, 0.8558], ["O", 0.8374, 0.3697, 0.3227], ["O", 0.3017, 0.6378, 0.4826], ["O", 0.1407, 0.8469, 0.5403], ["Ti", 0.1271, 0.0913, 0.0169], ["Ti", 0.5392, 0.0824, 0.7973], ["O", 0.1778, 0.619, 0.7231], ["O", 0.3572, 0.797, 0.6708], ["O", 0.9102, 0.5712, 0.9039], ["Al", 0.9863, 0.8726, 0.5873], ["Al", 0.0713, 0.8898, 0.8804], ["O", 0.9394, 0.011, 0.5351], ["Ti", 0.243, 0.0781, 0.7412], ["O", 0.7968, 0.5114, 0.5268], ["N", 0.7651, 0.8585, 0.2853], ["O", 0.1505, 0.9587, 0.1329], ["Ti", 0.2377, 0.7251, 0.6125], ["Al", 0.6613, 0.4398, 0.5551], ["O", 0.5219, 0.186, 0.9477], ["O", 0.9755, 0.3711, 0.6329], ["Al", 0.8602, 0.2013, 0.297], ["Al", 0.6563, 0.8856, 0.1639], ["Ti", 0.8072, 0.9716, 0.4063], ["Ti", 0.6585, 0.8755, 0.8925], ["O", 0.0657, 0.5636, 0.4967], ["Al", 0.896, 0.7554, 0.2646], ["N", 0.223, 0.9543, 0.8642], ["O", 0.9148, 0.047, 0.2844], ["Ti", 0.3444, 0.933, 0.9868], ["Ti", 0.1969, 0.7792, 0.1902], ["Al", 0.8787, 0.3597, 0.4956], ["O", 0.2568, 0.3566, 0.0831], ["Al", 0.1146, 0.3433, 0.1578], ["O", 0.7429, 0.3004, 0.5524], ["O", 0.4922, 0.8675, 0.4735], ["O", 0.5079, 0.1666, 0.4753], ["O", 0.397, 0.5956, 0.8056], ["O", 0.3492, 0.4619, 0.364], ["N", 0.3277, 0.0958, 0.0639], ["O", 0.3681, 0.0102, 0.3628], ["O", 0.1053, 0.158, 0.6549], ["O", 0.2797, 0.8211, 0.3302], ["N", 0.1868, 0.608, 0.2061], ["O", 0.9317, 0.6322, 0.678], ["O", 0.1492, 0.4119, 0.7609], ["O", 0.1274, 0.045, 0.3878], ["O", 0.5075, 0.926, 0.2045], ["O", 0.5946, 0.77, 0.7571], ["Ti", 0.8525, 0.4996, 0.2207], ["O", 0.9894, 0.8503, 0.7459], ["O", 0.7281, 0.2889, 0.96], ["Ti", 0.1907, 0.5276, 0.3599], ["Ti", 0.455, 0.3185, 0.7179], ["O", 0.5025, 0.9832, 0.6628], ["O", 0.5322, 0.6439, 0.5715], ["O", 0.5505, 0.4317, 0.4378], ["Ti", 0.4581, 0.5835, 0.4304], ["O", 0.4898, 0.9367, 0.9104], ["O", 0.6494, 0.5739, 0.8912], ["O", 0.631, 0.7488, 0.0727], ["O", 0.5001, 0.6836, 0.2994], ["O", 0.1926, 0.5513, 0.9683], ["O", 0.3733, 0.34, 0.5823], ["O", 0.8162, 0.1983, 0.137], ["Al", 0.2922, 0.5142, 0.0931], ["Al", 0.8937, 0.6337, 0.5063], ["O", 0.9566, 0.2651, 0.8709], ["O", 0.59, 0.2059, 0.6996], ["Ti", 0.8778, 0.2961, 0.009], ["N", 0.9753, 0.4329, 0.0976], ["Al", 0.5581, 0.6207, 0.1486], ["O", 0.3646, 0.2366, 0.3014], ["Al", 0.2355, 0.9455, 0.4429], ["Al", 0.0624, 0.2819, 0.7567], ["Ti", 0.757, 0.6266, 0.9976], ["Al", 0.442, 0.0257, 0.5149], ["N", 0.3763, 0.1617, 0.7797], ["O", 0.037, 0.8251, 0.2674], ["O", 0.7383, 0.1345, 0.3769], ["O", 0.4386, 0.5469, 0.0938], ["Al", 0.2622, 0.5117, 0.8243], ["O", 0.9602, 0.2326, 0.4325], ["O", 0.5672, 0.1675, 0.186], ["Ti", 0.5453, 0.6025, 0.7622], ["Ti", 0.0529, 0.5152, 0.6574], ["O", 0.7013, 0.997, 0.5402]]}, "run_times": ["r²SCAN and HSE06 on the channel's crystal in our DFT code (8 atoms): 9 s on 16 vCPUs (AMD EPYC).", "melt, quench and vibrations of the glass with PET-MAD, 6 runs (112 atoms): 2,227 to 2,305 s each on 4 vCPUs (AMD EPYC).", "r²SCAN relaxation of the glass in our DFT code, 6 runs (112 atoms): 220 to 938 s each on 16 vCPUs (AMD EPYC).", "levels of the glass in our DFT code, once with HSE06 and twice with dielectric-dependent PBE0, 6 runs (112 atoms): 280 to 652 s each on 16 vCPUs (AMD EPYC).", "melt and quench of the insulator on the channel with PET-MAD, 10 runs (240 atoms): 618 to 1,605 s each on 16 vCPUs (AMD EPYC, Intel Xeon).", "r²SCAN relaxation of the stack in our DFT code, 10 runs (240 atoms): 84 to 164 s each on 16 vCPUs (AMD EPYC, Intel Xeon)."]}